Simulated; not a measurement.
{"formula": "PdBrCl", "space_group": "P2_1/c", "property": "refractive index and optical absorption", "method": {"name": "r²SCAN+rVV10 by independent particles, moved to HSE06's gap, without excitons, local fields, phonons or spin–orbit coupling", "program": "dft", "known_error": "In our tests on 54 crystals with direct gaps over 1.2 eV, it missed the refractive index measured below the gap by 3% on average, while Abbe numbers were about a quarter too high, and absorption near the edge was often only half the measured."}, "notes": ["Local fields would lower the index and the absorption most for light polarised perpendicular to its layers. In our tests on four layered semiconductors, that index less the one within the layers was 0.2 to 0.6 too high, so a large birefringence may be half the real one, and a small one many times too small or of the wrong sign.", "The onsets share the error of HSE06's gap. We have no test on such crystals, and in our tests on nine compounds of Pd, Pt or Ir without moments, none an oxide, fluoride or chloride, HSE06 missed the measured gap by 0.3 eV on average, either way.", "Coordinates of k are in the reciprocal axes of the conventional cell.", "The remaining notes are on the crystal's structure and ground state.", "In our tests on compounds of Rh, Ir, Pd, Pt or Au with oxygen or a halogen, the gap in r²SCAN+rVV10 was typically 30 to 50% narrower than HSE06's, which may itself be too wide."], "caution": "The crystal's structure or ground state is in some doubt; see the notes after the results.", "values": {"refractive_index_at_long_wavelengths": 2.76, "electronic_permittivity": 7.62, "refractive_index_at_589_nm": 3.61, "refractive_index_at_589_nm_by_polarisation": {"at 28° from a": 2.81, "at 41° from c": 3.87, "along b": 4.03}, "birefringence_at_long_wavelengths": 0.408, "birefringence_at_589_nm": 1.225, "abbe_number": null, "onset_of_direct_absorption_at_1_per_μm_eV": 2.34, "onset_above_band_gap_eV": 0.09, "onset_of_direct_absorption_at_10_per_μm_eV": 2.36, "direct_absorption_at_589_nm_per_μm": 0, "efficiency_of_an_ideal_solar_cell_0.5_μm_thick_by_direct_absorption_percent": 15.0}, "structure": {"cell": {"a": 5.945, "b": 7.991, "c": 6.322, "beta": 103.33}, "sites": [["Pd", "4e", 0.248, 0.1304, -0.0008], ["Br", "4e", 0.0143, 0.5779, 0.2617], ["Cl", "4e", 0.4679, 0.178, 0.7426]], "relaxed_in": "r²SCAN+rVV10", "starting_structure": "a calculated one, made by putting other elements into a structure from the Materials Project or the Crystallography Open Database and relaxing it with the learned potential PET-OMat"}, "ground_state": {"method": "r²SCAN+rVV10", "program": "dft", "energy_above_hull_meV_per_atom": 13, "magnetic_order": "none"}, "notes_on_the_results": {"notes": ["Every transition is moved up by 1.11 eV, which makes the least direct gap 2.34 eV, as in HSE06. The band gap in HSE06 is 2.25 eV, and without phonons nothing is absorbed between the two.", "The transition across r²SCAN+rVV10's least direct gap, at a point near k = (0.24, 0, 0.13), is weak: its Kane energy 2|p|²/m is 0.33 eV, as a mean over polarisations. No transition at that point up to 3.0 eV higher has a mean Kane energy of 1 eV. But absorption is strong just above that gap, so the transition across the least direct gap doesn't describe the edge.", "Some polarisation reaches 1 per μm at 2.34 eV, and at 2.45 eV all of them do, a spread of 0.12 eV. The first polarisation lies at 49° from c and the last at 33° from a, 87° apart.", "Up to 9 eV, the mean ε₂, smoothed by 0.1 eV, has peaks of 17 at 3.0 eV, 4.3 at 4.9 eV and 2.9 at 7.1 eV.", "The mean index rises by 0.4801 from 656 to 486 nm, for an Abbe number of 5.5, which doesn't count, since the crystal absorbs at or near those wavelengths.", "Sunlight (AM1.5G) offers 9.8 mA/cm² above the band gap of 2.25 eV, of which a film 500 nm thick on a mirror, with no reflection at its front, absorbs 8.4 by direct transitions. With only the radiative loss of a perfect absorber with that gap, a film's efficiency would be 15.0%.", "The remaining notes are on the crystal's structure and ground state.", "The crystal's relaxation moved far from the starting structure."]}, "run_times": {"this_property": ["HSE06 single point with band energies (12 atoms, 60 k-points, bands at 12 k-points): 46 s on 16 vCPUs (Intel Xeon).", "r²SCAN+rVV10 single point with independent-particle optics (12 atoms, 60 k-points, 138 bands, k·p interpolation between the k-points): 94 s on 4 vCPUs (Intel Xeon).", "r²SCAN+rVV10 single point with independent-particle optics (12 atoms, 60 k-points, 1 k-point for the optics, 39 empty bands): 34 s on 4 vCPUs (Intel Xeon).", "Together these used 21 vCPU-minutes."]}}